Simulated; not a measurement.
{"title": "The residual resistivity of amorphous Ti54Al36C10", "composition, at.%": {"Ti": 54.3, "Al": 35.7, "C": 10.0}, "series": ["The residual resistivity of amorphous Ti–Al–C with Ti:Al about 3:2", "The residual resistivity of amorphous Ti–Al–C with about 10 at.% C"], "method": "The Kubo–Greenwood formula, summed by our own script on the levels and velocities of plane-wave PAW DFT in VASP 6.6.1, in r²SCAN, PBEsol and LDA, all on structures that PBEsol relaxed at 520 eV on 2×2×2 k-points. Each method has one self-consistent run on each cell, on 8 other inequivalent k-points, at 400 eV, with a Gaussian smearing of 0.1 eV and the PBE PAW datasets C, Al and Ti_pv. The runs have no spin, and no moments were tried. A periodic cell conducts perfectly by itself, so each one's conductivity, as a mean over directions, was summed with an added scattering rate η of 0.1 to 0.5 eV (a Lorentzian's half width), and fitted to 1/(ρ + aη) + cη. The result is the cells' mean ρ, and the extrapolation is our own. The atoms are at rest, so it leaves out phonons, as well as grain boundaries, surfaces, spin–orbit coupling and localisation beyond the cell.", "structures found by": "Three glasses of 140 atoms in a cube were quenched on the learned potential PET-MAD-XS, which has no spin, with every mass set to 40 u. Each random packing was held at 4200 K for 4 ps, cooled to 1260 K at a fixed volume, in 20 ps, and then further at zero pressure. The learned potential PET-MAD relaxed its atoms, and PBEsol then relaxed those and its volume. That is a far faster quench than any real one, and a deposited film may be less dense, differently ordered, partly crystalline or of several phases.", "our tests": "We haven't tested the size of the glass's cell, or the speed of its quench.", "lab check": "This method missed its lab check on glasses. r²SCAN (or PBEsol, for one with moments) was off by a factor of 1.5 on average, where our limit for passing is 1.35, against the measured resistivities of 14 amorphous alloys of transition metals with Si, Al or N. It was too low for 12 of them, and sevenfold too low for the richest in Si. It also put two of Ti with Si in the wrong order, among three pairs that differ only in composition. All were of two elements, only one had N, and none had Cu, Ru, Rh, Ir, B, C, O or two transition metals.", "results": {"r²SCAN": {"the residual resistivity, in µΩ·cm": 211, "the same from each cell alone, µΩ·cm": [213, 204, 215], "the same from η of 0.2 to 0.6 eV, µΩ·cm": 208, "states at the Fermi level, per eV and atom": 0.75}, "PBEsol": {"the residual resistivity, in µΩ·cm": 199, "the same from each cell alone, µΩ·cm": [202, 193, 203], "the same from η of 0.2 to 0.6 eV, µΩ·cm": 197, "states at the Fermi level, per eV and atom": 0.84}, "LDA": {"the residual resistivity, in µΩ·cm": 197, "the same from each cell alone, µΩ·cm": [199, 191, 201], "the same from η of 0.2 to 0.6 eV, µΩ·cm": 195, "states at the Fermi level, per eV and atom": 0.86}}, "the methods' range, as % of their mean": 7, "each element's rough share of the states at the Fermi level within the atoms' spheres, in r²SCAN, %": {"Ti": 96, "Al": 3, "C": 1}, "the relaxed cells, in PBEsol": {"density, g/cm³": 3.97, "shortest and typical distance from an atom of the first element to the nearest of the second, Å": {"C–C": [1.48, 3.11], "C–Al": [1.97, 2.85], "C–Ti": [2.01, 2.07], "Al–Al": [2.49, 2.63], "Al–Ti": [2.53, 2.65], "Ti–Ti": [2.4, 2.73]}}, "the first cell": {"vectors, Å": [[12.914, 0.0, 0.0], [0.0, 12.914, 0.0], [0.0, 0.0, 12.914]], "atoms, Å": [["C", 4.46, 2.56, 10.96], ["C", 0.8, 10.54, 7.23], ["C", 9.24, 6.74, 7.76], ["C", 3.04, 4.88, 9.67], ["C", 2.49, 7.98, 9.2], ["C", 9.22, 11.03, 4.43], ["C", 3.18, 8.08, 0.74], ["C", 3.28, 3.61, 3.45], ["C", 0.81, 4.06, 6.54], ["C", 1.52, 6.55, 11.73], ["C", 7.69, 9.9, 2.1], ["C", 11.66, 1.03, 5.86], ["C", 4.05, 11.6, 9.23], ["C", 7.75, 4.77, 2.28], ["Al", 7.75, 3.38, 9.29], ["Al", 5.44, 1.71, 8.15], ["Al", 3.8, 7.82, 2.66], ["Al", 8.43, 1.24, 5.89], ["Al", 5.72, 7.87, 7.25], ["Al", 0.95, 1.15, 1.63], ["Al", 1.81, 3.52, 0.24], ["Al", 5.53, 6.62, 10.53], ["Al", 11.66, 2.64, 2.25], ["Al", 9.18, 1.5, 2.71], ["Al", 12.66, 4.18, 4.88], ["Al", 5.39, 12.81, 1.81], ["Al", 10.2, 7.93, 4.73], ["Al", 4.76, 12.32, 4.45], ["Al", 5.94, 10.44, 2.99], ["Al", 3.49, 7.92, 5.95], ["Al", 4.63, 1.64, 5.7], ["Al", 9.83, 3.11, 7.58], ["Al", 6.88, 10.41, 7.52], ["Al", 2.62, 12.09, 1.04], ["Al", 2.33, 0.23, 4.96], ["Al", 1.7, 0.79, 11.79], ["Al", 0.15, 5.1, 11.67], ["Al", 12.48, 7.08, 5.35], ["Al", 3.25, 10.47, 3.31], ["Al", 10.95, 12.55, 10.37], ["Al", 5.23, 12.34, 12.2], ["Al", 11.94, 10.17, 1.09], ["Al", 12.53, 9.88, 5.71], ["Al", 7.53, 7.89, 12.1], ["Al", 8.67, 10.0, 11.24], ["Al", 1.18, 9.36, 9.88], ["Al", 12.83, 7.74, 12.55], ["Al", 11.92, 7.61, 9.71], ["Al", 3.27, 5.42, 11.64], ["Al", 6.79, 8.12, 1.73], ["Al", 1.07, 10.22, 12.39], ["Al", 8.09, 3.05, 12.14], ["Al", 8.4, 12.77, 11.0], ["Al", 5.91, 7.83, 4.37], ["Al", 0.81, 6.19, 3.26], ["Al", 4.35, 4.26, 6.67], ["Al", 12.49, 3.64, 9.63], ["Al", 7.88, 0.64, 8.47], ["Al", 9.83, 11.62, 0.14], ["Al", 5.52, 3.93, 12.17], ["Al", 10.71, 5.24, 3.48], ["Al", 10.44, 4.43, 11.88], ["Al", 0.42, 11.67, 10.46], ["Al", 11.32, 12.74, 2.22], ["Ti", 7.01, 3.35, 6.6], ["Ti", 3.73, 6.47, 8.4], ["Ti", 11.96, 10.54, 8.39], ["Ti", 7.06, 10.72, 0.35], ["Ti", 2.25, 3.11, 5.26], ["Ti", 10.07, 5.38, 9.13], ["Ti", 5.29, 3.55, 4.11], ["Ti", 12.53, 2.46, 7.1], ["Ti", 1.56, 8.56, 4.25], ["Ti", 12.07, 5.18, 1.14], ["Ti", 2.09, 11.66, 8.47], ["Ti", 3.77, 0.71, 9.93], ["Ti", 6.3, 1.6, 10.82], ["Ti", 1.6, 9.1, 1.68], ["Ti", 3.99, 4.3, 1.57], ["Ti", 4.03, 1.77, 12.88], ["Ti", 0.65, 11.48, 3.33], ["Ti", 9.26, 8.12, 9.37], ["Ti", 10.1, 2.21, 10.13], ["Ti", 2.02, 3.9, 8.14], ["Ti", 3.15, 11.17, 11.1], ["Ti", 10.44, 12.7, 4.72], ["Ti", 8.52, 11.77, 2.61], ["Ti", 9.4, 9.12, 1.11], ["Ti", 9.89, 10.42, 6.31], ["Ti", 10.47, 2.61, 4.97], ["Ti", 9.63, 6.35, 1.12], ["Ti", 2.87, 8.12, 11.51], ["Ti", 8.03, 3.81, 4.11], ["Ti", 6.73, 1.17, 3.85], ["Ti", 4.91, 3.99, 9.46], ["Ti", 6.82, 8.79, 9.57], ["Ti", 10.97, 10.28, 3.54], ["Ti", 0.44, 1.06, 9.31], ["Ti", 1.97, 6.39, 0.87], ["Ti", 2.53, 1.3, 7.51], ["Ti", 0.15, 12.54, 6.58], ["Ti", 2.41, 10.63, 5.92], ["Ti", 6.55, 5.66, 5.64], ["Ti", 8.21, 8.11, 6.58], ["Ti", 9.41, 3.82, 1.48], ["Ti", 3.97, 9.51, 8.75], ["Ti", 11.36, 9.86, 11.24], ["Ti", 4.87, 6.96, 0.27], ["Ti", 3.52, 1.61, 2.91], ["Ti", 7.22, 5.59, 0.48], ["Ti", 12.45, 12.53, 12.75], ["Ti", 10.53, 0.35, 7.54], ["Ti", 5.31, 9.51, 11.38], ["Ti", 4.6, 12.16, 7.29], ["Ti", 8.12, 9.33, 4.0], ["Ti", 6.52, 2.97, 1.68], ["Ti", 3.47, 5.58, 4.12], ["Ti", 1.35, 3.64, 2.75], ["Ti", 11.68, 7.76, 2.33], ["Ti", 10.25, 7.25, 11.83], ["Ti", 8.32, 6.5, 3.47], ["Ti", 5.15, 10.01, 5.57], ["Ti", 1.18, 8.37, 7.42], ["Ti", 10.93, 7.96, 7.32], ["Ti", 12.44, 2.47, 12.25], ["Ti", 4.23, 9.87, 0.68], ["Ti", 7.47, 11.72, 5.33], ["Ti", 5.9, 5.68, 2.77], ["Ti", 1.8, 5.82, 6.07], ["Ti", 9.59, 5.48, 6.1], ["Ti", 7.57, 0.65, 0.49], ["Ti", 0.07, 1.42, 4.3], ["Ti", 1.41, 6.26, 9.67], ["Ti", 10.16, 1.36, 12.87], ["Ti", 2.41, 3.1, 10.63], ["Ti", 12.36, 5.37, 7.46], ["Ti", 8.06, 5.5, 10.89], ["Ti", 7.35, 5.96, 8.27], ["Ti", 6.09, 11.67, 9.83], ["Ti", 9.12, 11.01, 8.85]]}, "notes_on_the_results": {"doubts": ["Up to 2 of a cell's light atoms ended within 1.6 Å of another, and so are bonded to each other."]}, "run_times": ["melting and quenching, on the learned potential PET-MAD-XS, 3 runs (140 atoms): 1,110 to 1,137 s each on 4 vCPUs (AMD EPYC).", "relaxations with the learned potential PET-MAD, and not DFT, 3 runs (140 atoms): 53 to 188 s each on 4 vCPUs (AMD EPYC).", "PBEsol relaxation, in VASP, 5 runs (140 atoms): 418 to 4,752 s each on 32 vCPUs (AMD EPYC, Intel Xeon).", "r²SCAN single point with optical matrix elements, in VASP, 3 runs (140 atoms): 1,252 to 2,114 s each on 32 vCPUs (AMD EPYC).", "PBEsol single point with optical matrix elements, in VASP, 3 runs (140 atoms): 811 to 1,292 s each on 32 vCPUs (AMD EPYC, Intel Xeon).", "LDA single point with optical matrix elements, in VASP, 3 runs (140 atoms): 666 to 1,009 s each on 32 vCPUs (AMD EPYC, Intel Xeon)."]}